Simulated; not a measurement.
{"fragment": "O2", "formula": "O2", "face": "C54-TiSi₂(131)", "about": "Part of a network of reactions for the thermal atomic layer deposition of TiSi2 on itself. The slab was cut from the crystal at rev-vdW-DF2's lattice (a = 4.805, b = 8.267, c = 8.541 Å), and is 7.5 Å thick, with its lowest 50% of atoms held and Si and Ti outermost. In rev-vdW-DF2 its surface energy is 10% above that of the lowest face that was tried, (111), at chemical potentials midway between those of the film's equilibria with its two neighbouring solids. In rev-vdW-DF2's tests of this slab with Cl, CO and an adatom, a finer k-mesh than the energies' moved an energy of adsorption by up to 0.01 eV (0.8%), a wider cell (where the site was the same) by 0.008 eV (0.5%), and more held layers by 0.01 eV (0.7%), where the percentages are of those energies' mean size. By rev-vdW-DF2's static energies this ending would take up more Si even at the film's Si-poor limit, so a lone fragment here binds to a face that would probably be partly covered. The film is taken to be this form of the crystal, though it may grow in another, or be amorphous.", "method": "Plane-wave PAW DFT. rev-vdW-DF2 made the structures and vibrations, from starts that learned potentials proposed, and r²SCAN+rVV10, optB88-vdW and RPBE are single points on those structures. optB88-vdW is close kin to rev-vdW-DF2, so their agreement shows little, and RPBE has no dispersion, so it binds large fragments too weakly. A star marks what is adsorbed. Each fragment is alone in its cell on a clean face, where a film that grows is crowded and rough. Energies are electronic, with no zero-point energy unless they say so. The slab is Ti24Si48, with its lowest 36 atoms held, in a cell of 1.11 nm² by 22.5 Å, with a dipole correction. Its k-mesh is 2×2 shifted for structures and 3×3 shifted for energies, which are extrapolated from a Gaussian smearing of 0.2 eV. Each energy had a search for lower electronic states. rev-vdW-DF2's also tested for a magnet, and the other methods have spin only where it found one. Free molecules and solids were relaxed in rev-vdW-DF2 too, in cells and meshes of their own, and each method has one cutoff for them and the slab. Atoms count as bonded within 1.22 times the sum of their covalent radii plus 0.1 Å, and hollows of different stacking aren't told apart. Wavenumbers are with the slab held still, so by the reduced mass the stretch of a bond to one of its atoms is too low, by up to about half where that atom is much the lighter.", "search": "The learned potential PET-MAD relaxed 40 starts, which were made by bringing the free molecule down onto the face, and as that could put its centre on the slab, 24 more that were docked. It then tried 16 changes to the lowest. Another learned potential relaxed 48 more starts. DFT relaxed 5 of the proposed structures.", "known_errors": ["Against 9 binding energies of H, O and small molecules on Ru, Rh and Ir, derived from measurements, the mean absolute error was 0.33 eV (29% of the mean size) in rev-vdW-DF2, 0.49 (43%) in r²SCAN+rVV10, 0.33 (29%) in optB88-vdW and 0.29 (25%) in RPBE. In rev-vdW-DF2, all of them were too strong. RPBE's error is mostly that of NH₃ and two alkanes, which it binds too weakly or not at all. In rev-vdW-DF2, 7 differences between them of over 0.2 eV (0.61 on average) were 25% off, and 100% had the right sign. So rev-vdW-DF2 missed our pass mark (0.2 eV and 25%, with differences under 50% off and 85% right in sign). Trends between faces are barely tested. No measured case had a halogen, a precursor or a large ligand, or was on Mo or a compound.", "A random 75 early fragments were searched again, about three times as hard and from another seed. In rev-vdW-DF2 that found a state over 0.1 eV lower (3% of a mean formation energy) in 6 of them, by at most 0.8 eV. The larger ones among them had had about 50 to 65 starts on PET-MAD, where later ones have 112."], "first_starts_that_became_something_else_on_PET-MAD": {"2 O*": 23}, "adsorption_energy_eV": {"reaction": "O2(g) → O2*", "unpaired_electrons_in_the_gas": 2, "rev-vdW-DF2": -3.19, "r²SCAN+rVV10": -3.12, "optB88-vdW": -3.29, "RPBE": -2.5, "range": "0.79 eV, 26% of their mean size (0.17 eV without RPBE)", "signs": "agree"}, "formation_energy_eV": {"reaction": "2 H2O(g) → O2* + 2 H2(g)", "rev-vdW-DF2": 1.66, "r²SCAN+rVV10": 1.85, "optB88-vdW": 1.48, "RPBE": 2.22, "range": "0.74 eV, 41% of their mean size (0.37 eV without RPBE)", "signs": "agree"}, "desorption": {"about": "Whole, by detailed balance with an ideal gas, assuming that every collision sticks with no barrier, on 15 sites a nm². It may react sooner. The adsorbate's atoms vibrate harmonically on a rigid slab, with imaginary modes and those under 50 cm⁻¹ raised to that, which understates the entropy of what is loosely bound.", "°C": [200, 300, 400], "rev-vdW-DF2_zero_point_change_on_adsorbing_eV": 0.05, "free_energy_of_adsorption_at_10_Pa_eV": {"rev-vdW-DF2": [-1.97, -1.72, -1.48], "r²SCAN+rVV10": [-1.9, -1.65, -1.41], "optB88-vdW": [-2.06, -1.82, -1.57], "RPBE": [-1.28, -1.04, -0.79]}, "log10_rate_constant_per_s": {"rev-vdW-DF2": [-16.8, -11.0, -7.0], "r²SCAN+rVV10": [-16.1, -10.4, -6.4], "optB88-vdW": [-17.8, -11.9, -7.7], "RPBE": [-9.5, -5.0, -1.8], "range": [8.3, 6.9, 5.9], "range_without_RPBE": [1.7, 1.5, 1.3]}}, "in_rev-vdW-DF2": {"bonded": "O to 1 Ti; O to 1 Si", "bonds_to_the_slab_Å": {"O1–Ti(s)": [1.87], "O2–Si(s)": [1.73]}, "own_bonds_Å": {"O1–O2": 1.46}, "bader_charge_e": -1.34, "bader_charges_e": {"O1": -0.57, "O2": -0.77}, "work_function_eV": {"clean": 4.38, "with_it": 4.9}, "d_band_centre_of_the_bonded_atoms_when_clean_eV": 0.95, "largest_move_of_a_slab_atom_Å": 0.15, "wavenumbers_cm-1": "122 208 230 445 539 766", "poses_and_their_eV_above_it_on_the_structures_mesh": [["O to 1 Ti; O to 1 Si", 0.0], ["O to 1 Si; O to 1 Ti", 0.46]], "structure_Å": "O1 0.00 0.00 1.60; O2 -1.37 0.49 1.66; Ti(s) 0.98 -0.21 0.02; Si(s) -1.69 0.95 0.02"}, "doubts": ["Some of these results are doubtful; see the notes after them."], "notes_on_the_results": {"doubts": ["In DFT 3 of its 5 starts didn't stay whole, and the lowest of those became 2 O*, so this minimum may be a high and short-lived one, whose energy is no guide to how strongly the face binds it."]}, "run_times": ["a search for a fragment's poses with the learned potential PET-MAD (74 atoms): 506 s on 16 vCPUs (Intel Xeon).", "relaxations with a learned potential, and not DFT (74 atoms): 12 s on one shared H100.", "rev-vdW-DF2 relaxation of a slab, 6 runs (72 to 74 atoms): 31 to 256 s each on 16 vCPUs (AMD EPYC, Intel Xeon).", "rev-vdW-DF2 single point on a slab, with a search for lower electronic states, 3 runs (72 to 74 atoms): 17 to 522 s each on 16 vCPUs (AMD EPYC, Intel Xeon).", "r²SCAN+rVV10 single point on a slab, with a search for lower electronic states, 2 runs (72 to 74 atoms): 97 to 103 s each on 16 vCPUs (AMD EPYC).", "optB88-vdW single point on a slab, with a search for lower electronic states, 2 runs (72 to 74 atoms): 25 to 41 s each on 16 vCPUs (AMD EPYC).", "RPBE single point on a slab, with a search for lower electronic states, 2 runs (72 to 74 atoms): 38 to 56 s each on 16 vCPUs (Intel Xeon).", "rev-vdW-DF2 force constants of an adsorbate by finite differences in the DFT code (74 atoms): 212 s on 16 vCPUs (Intel Xeon)."]}